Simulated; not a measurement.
{"formula": "BaPuO3", "space_group": "Pm-3m", "property": "electric field gradients and quadrupole couplings", "method": {"name": "r²SCAN+U (U = 1 eV on Pu)", "program": "dft", "known_error": "In our tests on 74 crystals, none a known magnet or with a U, 83 quadrupole couplings lay typically 10% from the measured ones, but small ones can be far off, and in four salts with nearly degenerate d orbitals Fe's Mössbauer splittings were mostly 1.6 to 3 times too large."}, "notes": ["The gradients are for atoms at rest. Vzz is the tensor's principal value of largest size. A coupling is the size of eQVzz/h, for the isotope's tabulated quadrupole moment Q (Stone, IAEA, INDC(NDS)-0833, 2021).", "Spin–orbit coupling is left out, which can move the gradients at and beside Pu. In our tests it moved some heavy elements' by next to nothing, and Bi's in Bi₂Se₃ by over half.", "The gradients are those of the magnetic state, whose order, uneven filling of the orbitals or slight distortion can give a site a gradient or an asymmetry that the structure's symmetry forbids. Where it makes a site's atoms differ, the largest is given. An NQR line leaves out the hyperfine field of that order, which would split it.", "The remaining notes are on the crystal's structure and ground state.", "A real form can lie above another if it is made at high pressure or temperature. DFT can also misrank two forms, as r²SCAN puts rutile above anatase, and hcp Co above bcc.", "With spin–orbit coupling a gap in r²SCAN+U is usually too narrow, so it needn't be nearer the real one than the gap without.", "r²SCAN+U can choose the wrong magnetic order, or give one to a crystal that really has none."], "caution": "Some of these results are doubtful; see the notes after them.", "structure": {"cell": {"a": 4.416}, "sites": [["Ba", "1a", 0, 0, 0], ["Pu", "1b", 0.5, 0.5, 0.5], ["O", "3c", 0, 0.5, 0.5]], "relaxed_in": "r²SCAN+U (U = 1 eV on Pu)", "starting_structure": "a calculated one from the Materials Project"}, "values": {"sites": {"Ba": {"Vzz_1e21_V_per_m2": 0.39, "asymmetry": 0.0, "isotope": "137Ba", "quadrupole_coupling_size_MHz": 2.22, "highest_NQR_line_MHz": 1.11}, "Pu": {"Vzz_1e21_V_per_m2": null}, "O": {"Vzz_1e21_V_per_m2": -1.11, "asymmetry": 0.87, "Vzz_axis": "at 19° to its shortest bond (to Pu)", "isotope": "17O", "quadrupole_coupling_size_MHz": 0.686, "highest_NQR_line_MHz": 0.185}}}, "ground_state": {"method": "r²SCAN+U", "program": "dft", "energy_above_hull_meV_per_atom": 43, "magnetic_order": "antiferromagnetic"}, "notes_on_the_results": {"notes": ["In 10²¹ V/m², Vzz comes out as −15.5 (asymmetry 0.00) at Pu. That isn't given as a value, since the f shell may be partly filled, and this calculation can't be relied on for which of its orbitals are filled.", "By Löwdin's projections, O's p orbital along the axis of Vzz holds 1.61 electrons, and the two across it 1.63 each on average. These counts move charge from anions to cations, so they compare only between sites with like neighbours, and to about 0.03 electron. In our tests an imbalance of under 0.2 electron followed the gradient poorly.", "Where the asymmetry is near 1, Vzz's sign and axis say little.", "The remaining notes are on the crystal's structure and ground state.", "The crystal lies 43 meV per atom above another structure of this formula, a measured one (COD 2107061) in space group Pnma.", "The ground state's moments on plutonium are the spins alone, without the orbital moments that spin–orbit coupling brings. The real moments on plutonium, and their order, may be quite different, or they may vanish.", "In rougher runs, whose k-points may differ, another magnetic order lies only 1.5 meV per Pu above the one that is given, and has a gap in r²SCAN+U that is about 0.3 eV narrower.", "An order of the f orbitals strains the crystal by up to 0.7%, which is averaged out in the structure that is given.", "The electrons with a U may settle in several states, and this is the lowest that a search found in this cell."]}, "run_times": {"this_property": ["r²SCAN+U single point with electric field gradients (10 atoms, 6×6×6 k-mesh, spin-polarised): 34 s on 4 vCPUs (AMD EPYC).", "r²SCAN+U single point (10 atoms, 6×6×6 k-mesh, spin-polarised): 31 s on 4 vCPUs (AMD EPYC).", "Together these used 4.3 vCPU-minutes."]}}